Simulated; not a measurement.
{"material": "amorphous SiO₂/largely crystalline HfO₂ with an oxide layer of 50% Hg and 50% La", "family": "dipole layers between amorphous silica and largely crystalline hafnia", "design": {"dopant": "La", "codopant": "Hg", "share": 50}, "added_cations_1e14_per_cm2": {"Hg": 3.63, "La": 3.63}, "method": "Learned potentials made this structure. NEP89 quenched the two films, and PET-MAD relaxed them, and then, with every mass set to 25 u, melted the middle of the stack at 5000 K, held it at 3200 K for 4.5 ps, cooled it to 1400 K in 9 ps and then to 100 K, and relaxed it. r²SCAN at 500 eV (PAW, Γ point, dipole correction) then relaxed it for up to 12 steps, towards 0.12 eV/Å. Atoms tagged 0 stayed where the potentials put them, and those tagged 2 moved as one body. The undoped stacks' and crystalline oxides' values were calculated beforehand in the DFT code, with the same PAW files. A threshold shift is the vacuum step of a blank, which is the same stack with a layer of HfO₂, less this stack's.", "check_against_measurements": "This method missed its check: for six elements, differences between mean shifts were 0.32 V off, where 0.25 was allowed and predicting no change gives 0.44. That supports a large change's direction, and not its size. The other quantities are unchecked. No measured shift was compared for Hg.", "limits": "There is no silicon channel, gate metal or fixed charge, and the layer was put at the interface by hand. The potentials have no explicit long-range electrostatics. PET-MAD's energies favour large dipoles more than r²SCAN's do, so it probably exaggerates differences between layers. The slab's free faces can set its gap. The melt's height is fixed by an assumed volume for each oxide, which the added thickness mostly repeats.", "note": "This is one small glass. Its step scatters from glass to glass by 0.6 to 1.2 V, depending on the layer, so only the mean of many is a prediction. A state's shares are as the DFT code divides it among the atoms, and another division would give other shares.", "zero_of_the_shifts": "The blank only adds HfO₂ to HfO₂, which should shift nothing, yet its vacuum step lies 0.26 ± 0.05 V from that of the stack with no layer, for an unknown cause. So the zero of these shifts is unsure by about that much, and those from the blank were mostly more negative than the measured ones.", "r2SCAN": {"vacuum_step_hafnia_less_silica_eV": -0.677, "slab_gap_eV": 3.067, "highest_filled_state_shares": {"O": 0.96, "Si": 0.0, "Hf": 0.03, "Hg": 0.01, "La": 0.0}, "lowest_empty_state_shares": {"O": 0.52, "Si": 0.02, "Hf": 0.03, "Hg": 0.36, "La": 0.06}, "threshold_shift_V": -0.339, "largest_force_left_eV_per_angstrom": 2.324, "dopants": {"Hg": {"effective_coordination_number": 2.19, "oxygen_bond_angstrom": 2.026, "share_of_its_oxygens_on_Si": 0.44, "share_of_its_oxygens_on_Hf": 0.56}, "La": {"effective_coordination_number": 4.87, "oxygen_bond_angstrom": 2.407, "share_of_its_oxygens_on_Si": 0.22, "share_of_its_oxygens_on_Hf": 0.78}}, "Si_O_Si_bridges": 45, "oxygens_on_one_Si": 6, "O_O_bonds": 0}, "structure_from_the_learned_potentials": {"cell_angstrom": [10.5, 10.5, 29.0], "elements": "O Si O O O Si Si Si Si O O Si O O O O Si O O O O O O Si O Si O O O O O Si O O O O Si O O Si O O Si O Si Si O O O Si Si Si Si O Si Si O Si O O O Si Si O O O O O O O O O O Hf O O O Hf Hf Hf O O O Hf O O O O Hf Hf Hf Hf O Hf Hf O O O O O Hf Hf O O O Hf Hf Hf O O O O O O O Hf O O O O O O O Hf O O Hf Hf Hf O O Hf O O O O Hf O O O O O O Hf O Hg La Hg O Hg O O O La La Hg La O O O O O", "tags": "100111011111110000011000110101110111101010111000010100011101000001110001222211122121211111112122112221212221222211121112211212122111221122112212111111111111111111", "positions_angstrom": [[5.698, 0.86, 11.255], [4.524, 10.298, 5.712], [1.972, 4.996, 6.258], [3.304, 0.081, 9.647], [4.06, 4.081, 10.856], [3.432, 3.248, 12.124], [3.104, 3.962, 6.828], [0.243, 5.373, 11.309], [5.835, 9.712, 10.963], [0.565, 8.683, 10.227], [7.696, 5.671, 13.345], [10.304, 10.081, 10.623], [2.596, 2.151, 11.318], [7.308, 2.649, 10.033], [4.598, 0.019, 7.35], [3.506, 0.895, 5.048], [0.924, 6.164, 6.723], [7.426, 4.479, 6.105], [9.435, 8.549, 8.422], [9.926, 4.107, 11.901], [9.793, 9.96, 12.164], [1.912, 10.171, 6.653], [0.801, 6.593, 8.292], [9.848, 1.529, 6.056], [0.708, 6.219, 12.68], [6.764, 5.127, 12.099], [3.828, 8.836, 5.487], [7.958, 1.34, 12.37], [4.62, 3.964, 6.161], [10.077, 6.357, 17.904], [1.603, 4.985, 10.433], [10.398, 7.53, 9.288], [3.237, 8.404, 8.006], [2.56, 4.392, 12.992], [5.453, 6.066, 12.258], [3.182, 7.046, 12.834], [2.365, 0.635, 10.853], [7.57, 10.186, 7.305], [6.527, 3.499, 12.334], [2.565, 8.672, 6.532], [0.849, 0.742, 10.317], [9.697, 3.078, 6.462], [6.824, 2.1, 11.487], [7.313, 9.363, 11.509], [4.331, 7.086, 11.686], [2.15, 1.126, 5.931], [9.974, 0.565, 7.369], [9.91, 5.659, 6.339], [6.497, 2.114, 6.692], [3.15, 5.035, 9.866], [7.138, 0.727, 6.121], [8.241, 10.235, 12.545], [8.919, 4.444, 6.81], [8.658, 4.427, 8.429], [4.135, 9.626, 8.634], [7.344, 4.14, 9.351], [5.533, 9.306, 9.421], [2.142, 5.936, 13.366], [6.092, 4.233, 8.307], [2.402, 10.12, 12.095], [2.488, 2.455, 6.827], [8.942, 10.105, 8.187], [6.124, 3.7, 6.764], [1.508, 7.546, 6.049], [8.492, 1.073, 5.276], [7.246, 5.237, 10.548], [8.987, 0.056, 9.745], [9.877, 6.411, 10.374], [3.309, 4.565, 8.293], [6.03, 0.002, 5.176], [0.724, 1.404, 5.199], [3.757, 6.539, 10.25], [3.616, 2.708, 22.134], [5.366, 3.824, 22.415], [0.119, 5.235, 21.933], [5.359, 5.195, 23.884], [1.82, 3.902, 20.225], [7.184, 0.251, 19.778], [7.199, 5.321, 19.87], [7.118, 1.242, 23.524], [7.116, 10.485, 21.943], [8.818, 4.084, 20.352], [1.864, 10.445, 23.896], [5.298, 2.798, 18.558], [7.113, 7.959, 22.126], [3.43, 4.245, 18.122], [5.391, 9.242, 20.283], [4.206, 9.587, 18.065], [8.865, 7.951, 18.451], [3.795, 0.057, 19.818], [0.014, 5.282, 19.76], [3.746, 8.536, 16.462], [3.604, 5.235, 21.933], [8.746, 2.58, 17.819], [8.869, 3.823, 22.418], [8.862, 5.198, 23.885], [3.766, 7.021, 18.033], [8.656, 3.87, 15.844], [8.871, 10.446, 23.895], [5.366, 10.446, 23.898], [5.363, 9.076, 22.425], [3.431, 5.588, 19.684], [3.613, 10.484, 21.941], [5.332, 6.49, 20.056], [0.118, 2.708, 22.136], [3.609, 6.486, 23.519], [1.866, 3.826, 22.422], [1.836, 2.888, 18.352], [0.117, 10.486, 21.937], [0.112, 7.96, 22.128], [5.37, 2.388, 23.944], [1.858, 7.639, 23.948], [8.925, 1.3, 19.496], [5.378, 3.496, 16.492], [0.923, 1.11, 18.501], [3.617, 1.239, 23.524], [4.192, 2.559, 13.347], [1.875, 8.746, 15.88], [8.894, 6.603, 20.017], [1.868, 2.388, 23.952], [5.364, 7.636, 23.946], [5.483, 1.3, 20.09], [7.13, 6.626, 18.203], [7.111, 6.489, 23.514], [7.933, 9.757, 14.029], [7.108, 5.234, 21.929], [5.524, 7.884, 18.653], [8.864, 9.076, 22.421], [0.118, 1.237, 23.525], [3.52, 1.71, 18.669], [7.24, 4.004, 18.246], [0.066, 10.409, 19.817], [7.12, 2.709, 22.131], [8.859, 7.638, 23.945], [8.721, 8.318, 16.256], [5.404, 4.001, 20.173], [1.862, 9.076, 22.422], [3.611, 7.959, 22.134], [1.816, 2.391, 16.334], [7.162, 9.276, 18.328], [1.862, 5.196, 23.895], [8.867, 2.389, 23.951], [8.825, 9.293, 20.278], [0.112, 6.49, 23.518], [1.952, 9.701, 20.274], [9.392, 3.855, 13.908], [0.576, 0.097, 16.371], [0.913, 6.407, 16.452], [9.041, 1.12, 16.505], [3.548, 10.283, 13.691], [1.681, 6.428, 19.798], [10.449, 3.722, 18.271], [10.394, 9.236, 18.2], [6.969, 10.191, 16.128], [3.437, 3.528, 15.348], [8.34, 7.399, 14.451], [6.841, 5.23, 16.27], [5.639, 7.802, 16.343], [2.259, 5.878, 14.991], [6.816, 1.461, 17.969], [4.852, 8.637, 11.74], [4.543, 10.175, 15.417]]}, "structure_after_r2SCAN": {"cell_angstrom": [10.5, 10.5, 29.0], "elements": "O Si O O O Si Si Si Si O O Si O O O O Si O O O O O O Si O Si O O O O O Si O O O O Si O O Si O O Si O Si Si O O O Si Si Si Si O Si Si O Si O O O Si Si O O O O O O O O O O Hf O O O Hf Hf Hf O O O Hf O O O O Hf Hf Hf Hf O Hf Hf O O O O O Hf Hf O O O Hf Hf Hf O O O O O O O Hf O O O O O O O Hf O O Hf Hf Hf O O Hf O O O O Hf O O O O O O Hf O Hg La Hg O Hg O O O La La Hg La O O O O O", "tags": "100111011111110000011000110101110111101010111000010100011101000001110001222211122121211111112122112221212221222211121112211212122111221122112212111111111111111111", "positions_angstrom": [[5.675, 0.831, 11.168], [4.524, 10.298, 5.712], [1.972, 4.996, 6.258], [3.269, -0.054, 9.722], [4.158, 4.168, 10.878], [3.457, 3.205, 12.03], [3.104, 3.962, 6.828], [0.308, 5.355, 11.184], [5.831, 9.689, 10.947], [0.592, 8.733, 10.201], [7.825, 5.474, 13.036], [10.295, 10.118, 10.597], [2.676, 2.278, 10.969], [7.33, 2.61, 9.989], [4.598, 0.019, 7.35], [3.506, 0.895, 5.048], [0.924, 6.164, 6.723], [7.426, 4.479, 6.105], [9.435, 8.549, 8.422], [10.076, 3.933, 11.408], [9.783, 9.991, 12.122], [1.912, 10.171, 6.653], [0.801, 6.593, 8.292], [9.848, 1.529, 6.056], [0.644, 6.019, 12.701], [6.684, 5.066, 11.98], [3.828, 8.836, 5.487], [7.907, 1.312, 12.328], [4.62, 3.964, 6.161], [9.853, 5.479, 17.71], [1.731, 5.163, 10.377], [10.421, 7.558, 9.283], [3.237, 8.404, 8.006], [2.492, 4.248, 12.886], [5.485, 6.112, 12.302], [3.083, 6.944, 12.625], [2.327, 0.727, 10.806], [7.57, 10.186, 7.305], [6.411, 3.446, 12.226], [2.565, 8.672, 6.532], [0.819, 0.786, 10.234], [9.697, 3.078, 6.462], [6.786, 2.053, 11.421], [7.26, 9.331, 11.613], [4.359, 7.06, 11.618], [2.15, 1.126, 5.931], [9.974, 0.565, 7.369], [9.91, 5.659, 6.339], [6.497, 2.114, 6.692], [3.262, 5.08, 9.837], [7.138, 0.727, 6.121], [8.243, 10.218, 12.6], [8.919, 4.444, 6.81], [8.658, 4.427, 8.429], [4.135, 9.626, 8.634], [7.349, 4.103, 9.321], [5.551, 9.298, 9.394], [2.147, 5.79, 13.296], [6.092, 4.233, 8.307], [2.18, 10.538, 12.266], [2.488, 2.455, 6.827], [8.942, 10.105, 8.187], [6.124, 3.7, 6.764], [1.508, 7.546, 6.049], [8.492, 1.073, 5.276], [7.163, 5.228, 10.456], [8.947, 0.046, 9.74], [9.902, 6.46, 10.372], [3.309, 4.565, 8.293], [6.03, 0.002, 5.176], [0.724, 1.404, 5.199], [3.952, 6.562, 10.115], [3.313, 1.558, 21.871], [5.063, 2.675, 22.152], [-0.183, 4.085, 21.67], [5.057, 4.046, 23.621], [1.555, 2.881, 19.962], [6.744, -0.906, 19.608], [6.88, 4.266, 19.595], [6.816, 0.092, 23.262], [6.814, 9.335, 21.68], [8.531, 2.894, 20.04], [1.562, 9.296, 23.634], [4.904, 1.676, 18.353], [6.811, 6.809, 21.863], [3.188, 3.192, 17.902], [5.08, 8.085, 20.004], [3.98, 8.473, 17.698], [8.531, 6.946, 18.295], [3.469, -1.133, 19.498], [-0.225, 4.328, 19.512], [3.56, 7.421, 15.997], [3.302, 4.086, 21.671], [8.552, 1.6, 18.293], [8.567, 2.674, 22.155], [8.56, 4.048, 23.622], [3.401, 5.966, 17.793], [8.544, 3.454, 15.065], [8.569, 9.296, 23.632], [5.064, 9.296, 23.635], [5.061, 7.926, 22.162], [3.14, 4.54, 19.463], [3.31, 9.334, 21.678], [5.07, 5.373, 19.728], [-0.184, 1.559, 21.873], [3.307, 5.337, 23.256], [1.564, 2.676, 22.159], [1.534, 1.875, 18.094], [-0.185, 9.336, 21.674], [-0.19, 6.81, 21.866], [5.067, 1.239, 23.682], [1.556, 6.489, 23.686], [8.53, 0.151, 19.681], [5.056, 2.209, 16.279], [0.302, 0.297, 18.314], [3.315, 0.089, 23.262], [4.105, 2.414, 13.26], [1.642, 8.135, 15.674], [8.567, 5.48, 19.823], [1.566, 1.238, 23.689], [5.062, 6.486, 23.684], [5.042, 0.146, 19.897], [6.92, 5.587, 17.918], [6.809, 5.339, 23.251], [8.127, 9.785, 14.119], [6.806, 4.085, 21.666], [5.22, 6.769, 18.276], [8.562, 7.927, 22.158], [-0.184, 0.087, 23.262], [3.103, 0.585, 18.451], [6.994, 2.954, 17.997], [-0.252, 9.352, 19.579], [6.818, 1.56, 21.868], [8.557, 6.488, 23.683], [8.508, 7.849, 16.092], [5.127, 2.881, 19.931], [1.56, 7.927, 22.159], [3.309, 6.809, 21.872], [1.673, 1.53, 16.081], [6.824, 8.238, 18.065], [1.56, 4.047, 23.633], [8.565, 1.239, 23.689], [8.544, 8.127, 20.026], [-0.19, 5.34, 23.256], [1.619, 8.629, 19.968], [9.492, 3.598, 13.308], [-0.027, -0.667, 16.028], [0.693, 6.448, 16.488], [8.683, 0.535, 16.592], [3.51, 9.804, 13.63], [1.413, 5.434, 19.62], [10.203, 2.861, 18.023], [10.058, 8.296, 17.931], [6.725, 9.606, 16.015], [3.111, 3.129, 15.307], [8.243, 6.756, 14.552], [6.692, 4.047, 15.943], [5.343, 6.512, 16.067], [2.446, 5.773, 14.891], [6.536, 0.432, 17.996], [4.774, 8.643, 11.679], [4.547, 8.965, 15.042]]}, "run_times": ["melt and quench of 2 cells with the learned potential PET-MAD, 64 runs (162 atoms): 2,483 to 5,645 s each on 4 vCPUs (AMD EPYC, Intel Xeon).", "r²SCAN relaxation, 117 runs (162 atoms): 129 to 1,489 s each on 16 vCPUs (AMD EPYC, Intel Xeon).", "HSE06 single point, 3 runs (162 atoms): 426 to 849 s each on 16 vCPUs (AMD EPYC, Intel Xeon)."]}